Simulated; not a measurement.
{"formula": "BaCuAl2", "space_group": "Cmcm", "property": "Bader charges", "method": {"name": "r²SCAN, with Bader's analysis of the density", "program": "our DFT code", "known_error": "In our tests on over 100 crystals, our DFT code's and VASP's mean charges of an element differed by 0.01 e in the median, and by about 0.3 e at most, in perchlorates, where our DFT code's match a calculation with all the electrons."}, "notes": ["A Bader charge is not an oxidation state: in a salt it's usually smaller, and in an alloy it also counts how the atoms share the space.", "Our own script averages the atoms' charges, and gives any maximum of the density on a bond between two like atoms of a non-metal or metalloid to those atoms.", "Electrons between the atoms, as in an electride, count as an atom's unless the density has a maximum there."], "structure": {"cell": {"a": 4.172, "b": 12.51, "c": 7.293}, "sites": [["Ba", "4c", 0, 0.0388, 0.25], ["Cu", "4c", 0, 0.765, 0.25], ["Al", "8f", 0, 0.3101, 0.0666]], "relaxed_in": "r²SCAN", "starting_structure": "a calculated one from the Alexandria database"}, "values": {"mean_charges_e": {"Ba": 1.14, "Cu": -2.07, "Al": 0.47}, "mean_basin_volumes_Å3": {"Ba": 29.4, "Cu": 26.2, "Al": 19.8}}, "ground_state": {"method": "r²SCAN", "program": "our DFT code", "energy_above_hull_meV_per_atom": 0, "magnetic_order": "none"}, "run_times": {"this_property": ["Our DFT code, r²SCAN single point with Bader charges (8 atoms, 480 k-points): 24 s on 4 vCPUs (AMD EPYC)."]}}